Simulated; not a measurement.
{"formula": "Ti4MnBe3", "space_group": "P4/mmm", "property": "orbital make-up of the electronic states", "method": {"name": "r²SCAN, with Löwdin's projections of the states", "program": "our DFT code", "known_error": "In our tests on 61 crystals, our DFT code and VASP agreed within 0.05 eV on a centre and 1 point on a share nine times in ten, but another choice of orbitals often changes a share by 10 to 60% of itself, and typically moves a centre by 0.1 eV, or by 0.3 for an early metal's d and 0.7 for a metal's p."}, "notes": ["Our DFT code projects the states on free atoms' orbitals, made orthogonal by Löwdin's method, and our own script averages over energy, so counts and shares are approximate.", "A shell's centre is the mean energy of the middle 80% of its filled states, over all its element's atoms, and its marks are the means around their 10% and 90% points. Its count includes its share of the bonds, so a formally empty shell has one too.", "Energies are from the Fermi level, and states are counted down to −12 eV, or −17 for Ti 3d. A shell may have gaps between its marks, so its centre is a mean and needn't be a level. Weight in a distant band can pull a mark far out, and the centre too.", "Densities of states are of both spins, and are converged to about 5%, except beside narrow peaks and in dips. Those at the Fermi level are averaged over about 0.1 eV, so beside a steep edge they take in its tail.", "The rest of the states lies in shells that aren't named, such as most elements' outer s, or in no orbital, as between the atoms. Most metals' empty p shells aren't projected on, so their neighbours' counts and shares take in part of that weight."], "values": {"filled_shells": {"Ti 3d": {"electrons_per_atom": 2.8, "centre_eV": -1.56, "lower_mark_eV": -3.5, "upper_mark_eV": -0.3}, "Mn 3d": {"electrons_per_atom": 6.0, "centre_eV": -1.38, "lower_mark_eV": -2.7, "upper_mark_eV": -0.5}}, "states_at_the_fermi_level_per_eV_per_atom": 0.38, "mean_states_per_eV_per_atom_in_ranges_from_the_fermi_level": {"−1.5 to 0 eV": 1.06, "−0.3 to 0 eV": 0.71, "0 to 0.3 eV": 0.36, "0 to 1.5 eV": 0.58}, "shares_at_the_fermi_level_percent": {"Ti 3d": 67, "Mn 3d": 11, "the rest": 22}, "states_at_the_fermi_level_per_eV_per_atom_of_its_element": {"Ti 3d": 0.5, "Mn 3d": 0.34}}, "structure": {"cell": {"a": 2.968, "c": 11.602}, "sites": [["Ti", "2g", 0, 0, 0.1218], ["Ti", "2g", 0, 0, 0.3744], ["Mn", "1c", 0.5, 0.5, 0], ["Be", "1d", 0.5, 0.5, 0.5], ["Be", "2h", 0.5, 0.5, 0.2494]], "relaxed_in": "r²SCAN", "starting_structure": "a calculated one from the Alexandria database"}, "ground_state": {"method": "r²SCAN", "program": "our DFT code", "energy_above_hull_meV_per_atom": 12, "magnetic_order": "none"}, "notes_on_the_results": {"notes": ["Within 1.5 eV of the Fermi level the density of states, per eV and atom and averaged over about 0.1 eV, is highest (1.39) at −1.10 eV. It stays above half of that from −2.33 to −0.18 eV, which reaches beyond those 1.5 eV. Within 1.5 eV of the Fermi level it is lowest (0.25) at +0.40 eV."]}, "run_times": {"this_property": ["Our DFT code, r²SCAN single point with density of states (8 atoms, 432 k-points, 2,904-point k-mesh for the density of states): 53 s on 4 vCPUs (Intel Xeon)."]}}